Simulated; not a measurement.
{"formula": "Na2Mg2RuH8", "space_group": "Pbam", "property": "spin–orbit splittings at the band edges", "method": {"name": "r²SCAN with spin–orbit coupling", "program": "dft", "known_error": "In our tests on 11 semiconductors with no atom heavier than tellurium, r²SCAN's split-off energies were typically 5% under the measured ones (in Carrier and Wei, arXiv:cond-mat/0403409), while its gaps are usually too narrow, and its spin splittings have had only one test against measurement (Sakano et al., arXiv:1205.3005)."}, "notes": ["The bands, and so the gap, were made self-consistent with spin–orbit coupling, with no atom moved.", "The crystal has an inversion, which with time reversal keeps every level twofold, so no band's spins are split.", "Coordinates of k are in the reciprocal axes of the conventional cell.", "The remaining notes are on the crystal's structure and ground state.", "The gap in r²SCAN is typically 20 to 30% too narrow, by our tests."], "structure": {"cell": {"a": 5.337, "b": 11.005, "c": 4.619}, "sites": [["Na", "4g", 0.0016, 0.3595, 0], ["Mg", "4h", 0.041, 0.868, 0.5], ["Ru", "2a", 0, 0, 0], ["H", "4g", 0.0394, 0.847, 0], ["H", "4h", 0.1434, 0.2808, 0.5], ["H", "8i", 0.2264, 0.0137, 0.2528]], "relaxed_in": "r²SCAN", "starting_structure": "a calculated one from the Materials Cloud three-dimensional crystals database, as copied in the data set Massive Atomic Diversity"}, "values": {"r²SCAN_gap_without_the_coupling_eV": 3.19, "r²SCAN_gap_with_the_coupling_eV": 3.18, "valence_top_at": "Γ", "conduction_bottom_at": "zone-boundary point k = (0.5, 0.5, 0.5)", "valence_spin_splitting_meV": 0, "valence_spin_splitting_coefficient_α_eV_Å": 0, "conduction_spin_splitting_meV": 0, "conduction_spin_splitting_coefficient_α_eV_Å": 0}, "ground_state": {"method": "r²SCAN", "program": "dft", "energy_above_hull_meV_per_atom": 0, "magnetic_order": "none"}, "notes_on_the_results": {"notes": ["Without the coupling, neither edge is a threefold level that lies clear of the other bands, so no split-off energy is given."]}, "run_times": {"this_property": ["r²SCAN+SOC single point with band energies (26 atoms, 40 k-points, with a search for the band edges over many further k-points): 13 s on 16 vCPUs (AMD EPYC)."]}}